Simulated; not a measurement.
{"material": "Ti₂AlN on GaN(0001)", "family": "contacts to nitride semiconductors", "design": {"semiconductor": "GaN", "face": "(0001)", "contact": "Ti2AlN"}, "name": "Ti₂AlN on GaN(0001)", "semiconductor": "GaN", "semiconductor_face": "(0001)", "contact": "Ti2AlN", "contact_structure": "MAX phase", "contact_space_group": "P6_3/mmc", "spin": "none, so any magnetic order is left out", "terminating_element": null, "segregated_element": null, "method": "Periodic cells of alternating semiconductor and contact, each with two interfaces and its own orientation of the contact, which takes the strain. The learned potential PET-MAD chose each cell's endings and arrangement. Our DFT code then relaxed all but the semiconductor's middle in r²SCAN (PAW, 480 eV). A barrier joins r²SCAN's Fermi level to the bulk's HSE06 band edges through the electrostatic potential in that middle, with spin–orbit coupling in the valence edge. It is the named face's, and the interface energy is the mean of that face's and the opposite one's. The interface energy is against the bulk semiconductor and the strained contact, whose strain energy is the learned potential's, at the chemical potentials given, which are in the middle of any range that is left free, and against the pure element for any added atoms. That with no reservoir has each cell at the potentials that favour it least, of those that the two crystals allow. A relaxation has settled once its forces are under 0.12 eV/Å and the next step promises under 0.03 eV, or once they are under 0.35 eV/Å and two steps have gained under 0.03 eV.", "check_against_measurements": {"summary": "This method failed its comparison with measurements on such contacts. Against published electron barriers of 13 contacts on GaN and AlN, it was 1.16 eV off (root mean square), though studies of n-type and p-type layers differ by more than that among themselves. Within one study, the difference between two contacts was 1.00 eV off, which is worse than the 0.42 eV of predicting none. AlGaN₂, BN, most compounds and interface energies are unchecked. That comparison came before the search was made to favour stoichiometric faces, and a rerun of most of its cases was still worse than predicting none. The calculated gaps of GaN and AlN are 3.15 and 5.61 eV, against a measured 3.43 (Liu et al., MRS Proceedings) and 6.02 (Physical Review B 82, 075208, 2010). So these values are this method's, and aren't known to be a real contact's.", "properties": {}}, "notes": ["on this polar face the barrier is rough, as the potential's slope in the semiconductor's middle is followed in a straight line to the face", "every interface is clean and at 0 K; the search lets the outer 3 to 4 Å of each crystal mix, which for a reactive metal can take up most or all of the contact, as that may be only 11 Å thick", "the search is short and can miss the lowest arrangement, and the barriers have no image lowering or band bending", "the k-mesh is shifted to leave out the zone's centre, so states at a band's very edge aren't sampled; a negative barrier means that the Fermi level lies in the band, and its size is rough", "VASP supplied the band edges' small steps from the k-mesh to the true extrema, and the spin–orbit shift", "the search could add or remove outer atoms, so the element that meets the contact needn't be the one that usually ends this face"], "caution": "Some of these results are doubtful; see the notes after them.", "electron_barrier_eV": -0.23, "hole_barrier_eV": 3.38, "hse06_band_gap_eV": 3.15, "interface_energy_J_per_m2": -1.45, "interface_energy_with_no_reservoir_J_per_m2": 2.18, "values_are": "means over the cells", "cells_without_a_result": 0, "barrier_standard_error_eV": 0.27, "barrier_standard_error_is": "from the 0.27 eV by which such a contact's cells usually scatter", "chemical_potentials_against_the_elements_eV": {"Ga": -0.65, "N": -0.65, "Ti": -1.13, "Al": -2.27}, "cells": [{"contact_face": "(0001)", "contact_strains_percent": [-5.5, -5.5], "area_angstrom2": 61.6, "formula": "Al27Ga54N99Ti74", "electron_barrier_eV": -0.23, "hole_barrier_eV": 3.38, "interface_energy_J_per_m2": -1.45, "rough_electron_barrier_at_the_opposite_face_eV": 1.12, "k_mesh": [4, 4, 1], "largest_force_eV_per_angstrom": 0.144, "relaxation_settled": true, "thickest_mixed_layer_angstrom": 1.1, "contact_atoms": 137, "contact_atoms_over_3.6_angstrom_from_the_semiconductors": 99, "structure_from_the_learned_potential": {"lattice_angstrom": [[-1.594, 8.284, 0.0], [-6.377, -5.523, 0.0], [-0.138, -1.06, 47.39]], "species": ["Ti", "Ti", "Ti", "Ti", "Ti", "Ti", "Ti", "Ti", "Ti", "N", "N", "N", "N", "N", "N", "N", "N", "N", "Ti", "Ti", "Ti", "Ti", "Ti", "Ti", "Ti", "Ti", "Ti", "N", "N", "N", "N", "N", "N", "N", "Ga", "Ga", "Ga", "Ga", "Ga", "N", "N", "N", "N", "N", "N", "N", "Ga", "Ga", "Ga", "Ga", "Ga", "Ga", "Ga", "N", "N", "N", "N", "N", "N", "N", "Ga", "Ga", "Ga", "Ga", "Ga", "Ga", "Ga", "N", "N", "N", "N", "N", "N", "N", "Ga", "Ga", "Ga", "Ga", "Ga", "Ga", "Ga", "N", "N", "N", "N", "N", "N", "N", "Ga", "Ga", "Ga", "Ga", "Ga", "Ga", "Ga", "N", "N", "N", "N", "N", "N", "N", "Ga", "Ga", "Ga", "Ga", "Ga", "Ga", "Ga", "N", "N", "N", "N", "N", "N", "N", "Ga", "Ga", "Ga", "Ga", "Ga", "Ga", "Ga", "Ga", "Ga", "Ga", "N", "N", "N", "N", "N", "N", "N", "Ga", "Ga", "Ga", "Ga", "Ti", "Ti", "N", "N", "N", "N", "N", "N", "N", "Ti", "Ti", "Ti", "Ti", "Ti", "Ti", "Ti", "Ti", "Ti", "N", "N", "N", "N", "N", "N", "N", "N", "N", "Ti", "Ti", "Ti", "Ti", "Ti", "Ti", "Ti", "Ti", "Ti", "Al", "Al", "Al", "Al", "Al", "Al", "Al", "Al", "Al", "Ti", "Ti", "Ti", "Ti", "Ti", "Ti", "Ti", "Ti", "Ti", "N", "N", "N", "N", "N", "N", "N", "N", "N", "Ti", "Ti", "Ti", "Ti", "Ti", "Ti", "Ti", "Ti", "Ti", "Al", "Al", "Al", "Al", "Al", "Al", "Al", "Al", "Al", "Ti", "Ti", "Ti", "Ti", "Ti", "Ti", "Ti", "Ti", "Ti", "N", "N", "N", "N", "N", "N", "N", "N", "N", "Ti", "Ti", "Ti", "Ti", "Ti", "Ti", "Ti", "Ti", "Ti", "Al", "Al", "Al", "Al", "Al", "Al", "Al", "Al", "Al"], "cartesian_positions_angstrom": [[-1.582, -0.299, -14.853], [-4.228, 0.625, -14.854], [-6.913, 1.529, -14.854], [-3.707, -2.172, -14.852], [-5.831, -4.003, -14.854], [-6.39, -1.225, -14.853], [-2.125, 2.454, -14.81], [-2.649, 5.204, -14.809], [-4.769, 3.375, -14.81], [-3.189, -0.606, -13.7], [-5.842, 0.292, -13.7], [-5.294, -2.455, -13.7], [-2.128, 6.74, -13.624], [-1.056, 1.238, -13.622], [-6.356, 3.06, -13.623], [-3.678, 2.148, -13.576], [-4.258, 4.878, -13.576], [-1.604, 4.014, -13.577], [-3.766, 6.426, -12.466], [-5.265, 1.801, -12.465], [-6.889, -2.709, -12.466], [-7.963, 2.759, -12.458], [-4.776, -0.923, -12.443], [-2.631, 0.895, -12.26], [-3.181, 3.681, -12.229], [-7.42, 0.026, -12.259], [-5.87, 4.6, -12.261], [-2.719, 5.379, -11.016], [-1.94, 2.428, -11.012], [-3.089, -0.641, -10.982], [-5.866, 0.399, -10.981], [-5.373, -2.527, -10.981], [-4.874, 3.227, -11.008], [-7.962, 2.76, -10.5], [-3.062, 7.078, -9.966], [-6.184, 2.082, -9.963], [-6.673, -3.647, -9.964], [-4.778, -0.923, -9.959], [-3.193, 3.668, -9.523], [-1.602, -0.951, -8.093], [-3.19, 1.982, -8.138], [-4.78, -0.919, -8.103], [-6.34, 1.848, -8.09], [-6.396, -3.655, -8.09], [-1.712, 4.53, -8.138], [-4.659, 4.535, -8.137], [-3.182, 0.108, -7.551], [-6.469, -0.05, -7.549], [-4.689, -2.816, -7.548], [-1.591, 8.285, -7.475], [-3.194, 5.517, -7.363], [-1.592, 2.774, -7.362], [-4.771, 2.759, -7.359], [-4.763, -2.77, -5.569], [-6.392, -0.012, -5.569], [-3.189, 0.021, -5.57], [-4.794, 2.755, -5.445], [0.001, 0.0, -5.53], [-1.581, 2.754, -5.447], [-3.187, 5.537, -5.448], [-6.348, -3.683, -4.868], [-1.586, 4.606, -4.852], [-4.781, -0.919, -4.913], [-6.391, 1.818, -4.868], [-1.605, -0.895, -4.869], [-3.187, 1.834, -4.852], [-4.787, 4.608, -4.852], [-6.377, -3.682, -2.917], [-1.594, 4.602, -2.917], [-4.783, -0.92, -2.917], [-6.377, 1.841, -2.917], [-1.594, -0.92, -2.917], [-3.188, 1.841, -2.917], [-4.783, 4.602, -2.917], [-4.783, -2.761, -2.277], [-6.377, 0.0, -2.277], [-3.188, 0.0, -2.277], [-4.783, 2.761, -2.277], [0.0, 0.0, -2.277], [-1.594, 2.761, -2.277], [-3.188, 5.522, -2.277], [-4.783, -2.761, -0.32], [-6.377, 0.0, -0.32], [-3.188, 0.0, -0.32], [-4.783, 2.761, -0.32], [0.0, 0.0, -0.32], [-1.594, 2.761, -0.32], [-3.188, 5.522, -0.32], [-6.377, -3.682, 0.32], [-1.594, 4.602, 0.32], [-4.783, -0.92, 0.32], [-6.377, 1.841, 0.32], [-1.594, -0.92, 0.32], [-3.188, 1.841, 0.32], [-4.783, 4.602, 0.32], [-6.377, -3.682, 2.277], [-1.594, 4.602, 2.277], [-4.783, -0.92, 2.277], [-6.377, 1.841, 2.277], [-1.594, -0.92, 2.277], [-3.188, 1.841, 2.277], [-4.783, 4.602, 2.277], [-4.783, -2.761, 2.917], [-6.377, 0.0, 2.917], [-3.188, 0.0, 2.917], [-4.783, 2.761, 2.917], [0.0, 0.0, 2.917], [-1.594, 2.761, 2.917], [-3.188, 5.522, 2.917], [-4.807, -2.783, 4.894], [-6.373, 0.02, 4.889], [-3.206, 0.008, 5.056], [-4.816, 2.768, 4.887], [0.023, -0.001, 4.887], [-1.569, 2.766, 4.886], [-3.182, 5.497, 4.907], [-6.39, -3.711, 5.538], [-1.548, 4.597, 5.479], [-4.867, -0.977, 5.514], [-6.385, 1.836, 5.572], [-1.532, -0.941, 5.434], [-3.194, 1.952, 5.45], [-4.809, 4.599, 5.466], [-3.21, 0.08, 7.427], [-3.099, 5.448, 7.821], [-4.852, -2.944, 8.174], [-1.494, 4.615, 7.466], [-6.425, -3.728, 7.522], [-6.417, 1.851, 7.535], [-3.194, 1.984, 7.473], [-4.778, 4.591, 7.463], [-4.855, -1.008, 7.555], [-1.55, -0.949, 7.474], [-4.893, 2.803, 8.182], [-1.517, 2.856, 8.186], [-6.395, 0.07, 8.362], [-6.388, -5.528, 8.358], [-3.193, -1.476, 9.351], [-3.23, 1.342, 9.632], [-1.801, 2.812, 10.094], [-4.776, 2.406, 10.119], [-6.976, 0.286, 10.188], [-7.681, 3.253, 10.189], [-4.235, -0.319, 10.376], [-5.627, 5.225, 10.107], [-3.272, 6.817, 10.335], [-5.999, 3.575, 11.32], [-1.69, 7.173, 11.398], [-1.19, 4.399, 11.417], [-0.705, 1.672, 11.449], [-5.41, 0.802, 11.472], [-4.882, -1.939, 11.584], [-3.877, 5.396, 11.595], [-3.303, 2.675, 11.676], [-2.756, -0.16, 11.753], [-6.492, 2.023, 12.692], [-5.452, -3.524, 12.712], [-2.238, 5.666, 12.737], [-5.986, -0.736, 12.759], [-1.141, 0.157, 12.801], [-4.42, 3.853, 12.805], [-3.326, -1.701, 12.848], [-1.705, 2.92, 12.85], [-3.846, 1.104, 12.874], [-7.542, 3.235, 13.931], [-7.036, 0.479, 13.93], [-6.493, -2.289, 13.966], [-4.932, 2.318, 13.99], [-2.788, 4.164, 13.99], [-5.461, 5.06, 14.005], [-3.297, 6.901, 14.024], [-2.235, 1.387, 14.042], [-4.39, -0.449, 14.04], [-2.781, -0.142, 16.285], [-4.916, -1.984, 16.278], [-3.848, 5.379, 16.273], [-0.644, 1.703, 16.262], [-5.979, 3.539, 16.269], [-3.319, 2.626, 16.271], [-1.712, 7.227, 16.255], [-5.454, 0.785, 16.266], [-1.187, 4.468, 16.25], [-3.314, 6.914, 18.554], [-5.443, 5.073, 18.556], [-2.784, 4.154, 18.555], [-7.568, 3.232, 18.559], [-4.912, 2.313, 18.556], [-2.252, 1.394, 18.552], [-7.037, 0.472, 18.558], [-4.381, -0.448, 18.554], [-6.507, -2.289, 18.557], [-3.317, -1.674, 19.768], [-5.443, -3.515, 19.771], [-4.38, 3.848, 19.77], [-1.192, 0.167, 19.77], [-6.506, 2.007, 19.772], [-3.848, 1.087, 19.768], [-2.254, 5.689, 19.772], [-5.974, -0.753, 19.771], [-1.723, 2.928, 19.771], [-2.786, -0.14, 20.987], [-4.911, -1.981, 20.989], [-3.849, 5.382, 20.988], [-0.66, 1.701, 20.989], [-5.974, 3.542, 20.99], [-3.317, 2.621, 20.988], [-1.723, 7.223, 20.99], [-5.442, 0.78, 20.989], [-1.192, 4.462, 20.99], [-3.317, 6.916, 23.27], [-5.443, 5.075, 23.27], [-2.786, 4.155, 23.27], [-7.568, 3.234, 23.271], [-4.911, 2.314, 23.27], [-2.254, 1.393, 23.27], [-7.037, 0.473, 23.271], [-4.38, -0.447, 23.27], [-6.505, -2.288, 23.27], [-2.787, -0.145, 25.558], [-4.912, -1.986, 25.558], [-3.85, 5.378, 25.557], [-0.661, 1.696, 25.557], [-5.975, 3.537, 25.557], [-3.318, 2.617, 25.556], [-1.724, 7.219, 25.558], [-5.444, 0.776, 25.557], [-1.193, 4.458, 25.557], [-3.319, -1.678, 26.772], [-5.444, -3.519, 26.772], [-4.382, 3.844, 26.771], [-1.193, 0.163, 26.772], [-6.507, 2.003, 26.772], [-3.85, 1.083, 26.771], [-2.256, 5.685, 26.772], [-5.976, -0.758, 26.772], [-1.724, 2.924, 26.771], [-3.318, 6.913, 27.989], [-5.443, 5.071, 27.99], [-2.787, 4.15, 27.987], [-7.568, 3.231, 27.989], [-4.911, 2.311, 27.987], [-2.255, 1.391, 27.987], [-7.037, 0.469, 27.989], [-4.38, -0.45, 27.99], [-6.506, -2.292, 27.99], [-2.785, -0.133, 30.27], [-4.913, -1.982, 30.272], [-3.846, 5.379, 30.269], [-0.666, 1.698, 30.269], [-5.971, 3.535, 30.27], [-3.319, 2.62, 30.281], [-1.725, 7.223, 30.261], [-5.444, 0.785, 30.269], [-1.201, 4.46, 30.27]]}, "structure_relaxed_in_r2scan": {"lattice_angstrom": [[-1.594, 8.284, 0.0], [-6.377, -5.523, 0.0], [-0.128, -1.034, 47.415]], "species": ["Ti", "Ti", "Ti", "Ti", "Ti", "Ti", "Ti", "Ti", "Ti", "N", "N", "N", "N", "N", "N", "N", "N", "N", "Ti", "Ti", "Ti", "Ti", "Ti", "Ti", "Ti", "Ti", "Ti", "N", "N", "N", "N", "N", "N", "N", "Ga", "Ga", "Ga", "Ga", "Ga", "N", "N", "N", "N", "N", "N", "N", "Ga", "Ga", "Ga", "Ga", "Ga", "Ga", "Ga", "N", "N", "N", "N", "N", "N", "N", "Ga", "Ga", "Ga", "Ga", "Ga", "Ga", "Ga", "N", "N", "N", "N", "N", "N", "N", "Ga", "Ga", "Ga", "Ga", "Ga", "Ga", "Ga", "N", "N", "N", "N", "N", "N", "N", "Ga", "Ga", "Ga", "Ga", "Ga", "Ga", "Ga", "N", "N", "N", "N", "N", "N", "N", "Ga", "Ga", "Ga", "Ga", "Ga", "Ga", "Ga", "N", "N", "N", "N", "N", "N", "N", "Ga", "Ga", "Ga", "Ga", "Ga", "Ga", "Ga", "Ga", "Ga", "Ga", "N", "N", "N", "N", "N", "N", "N", "Ga", "Ga", "Ga", "Ga", "Ti", "Ti", "N", "N", "N", "N", "N", "N", "N", "Ti", "Ti", "Ti", "Ti", "Ti", "Ti", "Ti", "Ti", "Ti", "N", "N", "N", "N", "N", "N", "N", "N", "N", "Ti", "Ti", "Ti", "Ti", "Ti", "Ti", "Ti", "Ti", "Ti", "Al", "Al", "Al", "Al", "Al", "Al", "Al", "Al", "Al", "Ti", "Ti", "Ti", "Ti", "Ti", "Ti", "Ti", "Ti", "Ti", "N", "N", "N", "N", "N", "N", "N", "N", "N", "Ti", "Ti", "Ti", "Ti", "Ti", "Ti", "Ti", "Ti", "Ti", "Al", "Al", "Al", "Al", "Al", "Al", "Al", "Al", "Al", "Ti", "Ti", "Ti", "Ti", "Ti", "Ti", "Ti", "Ti", "Ti", "N", "N", "N", "N", "N", "N", "N", "N", "N", "Ti", "Ti", "Ti", "Ti", "Ti", "Ti", "Ti", "Ti", "Ti", "Al", "Al", "Al", "Al", "Al", "Al", "Al", "Al", "Al"], "cartesian_positions_angstrom": [[-1.587, -0.296, -14.872], [-4.238, 0.621, -14.855], [-6.93, 1.533, -14.871], [-3.721, -2.163, -14.853], [-5.843, -4.001, -14.866], [-6.396, -1.219, -14.857], [-2.13, 2.457, -14.796], [-2.658, 5.216, -14.797], [-4.782, 3.373, -14.799], [-3.204, -0.603, -13.675], [-5.851, 0.29, -13.68], [-5.299, -2.442, -13.679], [-2.137, 6.744, -13.614], [-1.062, 1.238, -13.618], [-6.37, 3.065, -13.625], [-3.69, 2.141, -13.568], [-4.279, 4.886, -13.575], [-1.605, 4.021, -13.573], [-3.782, 6.427, -12.458], [-5.272, 1.802, -12.462], [-6.896, -2.693, -12.46], [-7.97, 2.756, -12.483], [-4.782, -0.915, -12.421], [-2.628, 0.889, -12.26], [-3.19, 3.684, -12.287], [-7.414, 0.045, -12.252], [-5.893, 4.606, -12.26], [-2.722, 5.384, -10.997], [-1.948, 2.43, -11.004], [-3.093, -0.64, -10.961], [-5.866, 0.403, -10.958], [-5.384, -2.525, -10.959], [-4.905, 3.236, -11.013], [-7.976, 2.762, -10.501], [-3.066, 7.095, -9.97], [-6.207, 2.086, -9.975], [-6.673, -3.654, -9.973], [-4.78, -0.921, -9.958], [-3.172, 3.705, -9.618], [-1.602, -0.947, -8.074], [-3.188, 1.963, -8.124], [-4.782, -0.92, -8.092], [-6.349, 1.848, -8.078], [-6.396, -3.66, -8.076], [-1.702, 4.538, -8.127], [-4.672, 4.543, -8.128], [-3.183, 0.1, -7.552], [-6.464, -0.045, -7.556], [-4.698, -2.815, -7.554], [-1.593, 8.285, -7.477], [-3.196, 5.511, -7.375], [-1.601, 2.773, -7.377], [-4.765, 2.761, -7.382], [-4.766, -2.768, -5.557], [-6.391, -0.01, -5.558], [-3.19, 0.017, -5.555], [-4.792, 2.756, -5.446], [0.0, -0.0, -5.517], [-1.584, 2.756, -5.443], [-3.187, 5.533, -5.442], [-6.353, -3.682, -4.878], [-1.587, 4.605, -4.862], [-4.783, -0.92, -4.92], [-6.388, 1.821, -4.879], [-1.606, -0.899, -4.878], [-3.189, 1.834, -4.863], [-4.788, 4.606, -4.863], [-6.377, -3.682, -2.917], [-1.594, 4.602, -2.917], [-4.783, -0.92, -2.917], [-6.377, 1.841, -2.917], [-1.594, -0.92, -2.917], [-3.188, 1.841, -2.917], [-4.783, 4.602, -2.917], [-4.783, -2.761, -2.277], [-6.377, 0.0, -2.277], [-3.188, 0.0, -2.277], [-4.783, 2.761, -2.277], [0.0, 0.0, -2.277], [-1.594, 2.761, -2.277], [-3.188, 5.522, -2.277], [-4.783, -2.761, -0.32], [-6.377, 0.0, -0.32], [-3.188, 0.0, -0.32], [-4.783, 2.761, -0.32], [0.0, 0.0, -0.32], [-1.594, 2.761, -0.32], [-3.188, 5.522, -0.32], [-6.377, -3.682, 0.32], [-1.594, 4.602, 0.32], [-4.783, -0.92, 0.32], [-6.377, 1.841, 0.32], [-1.594, -0.92, 0.32], [-3.188, 1.841, 0.32], [-4.783, 4.602, 0.32], [-6.377, -3.682, 2.277], [-1.594, 4.602, 2.277], [-4.783, -0.92, 2.277], [-6.377, 1.841, 2.277], [-1.594, -0.92, 2.277], [-3.188, 1.841, 2.277], [-4.783, 4.602, 2.277], [-4.783, -2.761, 2.917], [-6.377, 0.0, 2.917], [-3.188, 0.0, 2.917], [-4.783, 2.761, 2.917], [0.0, 0.0, 2.917], [-1.594, 2.761, 2.917], [-3.188, 5.522, 2.917], [-4.799, -2.792, 4.865], [-6.384, 0.005, 4.868], [-3.193, -0.017, 4.969], [-4.811, 2.753, 4.861], [0.003, -0.027, 4.873], [-1.573, 2.758, 4.863], [-3.187, 5.48, 4.86], [-6.384, -3.725, 5.521], [-1.581, 4.598, 5.52], [-4.862, -0.98, 5.514], [-6.388, 1.827, 5.562], [-1.53, -1.001, 5.53], [-3.194, 1.919, 5.445], [-4.789, 4.59, 5.507], [-3.175, 0.093, 7.475], [-3.062, 5.218, 8.344], [-4.838, -2.94, 8.128], [-1.499, 4.588, 7.441], [-6.41, -3.761, 7.476], [-6.42, 1.834, 7.512], [-3.2, 2.011, 7.429], [-4.809, 4.576, 7.426], [-4.852, -1.009, 7.499], [-1.554, -1.036, 7.49], [-4.919, 2.819, 8.162], [-1.48, 2.827, 8.135], [-6.415, 0.05, 8.308], [-6.411, -5.56, 8.331], [-3.116, -1.45, 9.279], [-3.229, 1.347, 9.607], [-1.74, 2.776, 10.04], [-4.756, 2.448, 10.103], [-6.961, 0.328, 10.16], [-7.668, 3.284, 10.166], [-4.215, -0.281, 10.356], [-5.701, 5.288, 10.097], [-3.309, 7.12, 10.402], [-5.986, 3.617, 11.3], [-1.692, 7.255, 11.414], [-1.209, 4.449, 11.36], [-0.689, 1.73, 11.418], [-5.413, 0.84, 11.447], [-4.87, -1.888, 11.533], [-3.851, 5.444, 11.47], [-3.284, 2.703, 11.639], [-2.758, -0.108, 11.76], [-6.485, 2.079, 12.659], [-5.453, -3.466, 12.664], [-2.244, 5.714, 12.689], [-6.0, -0.686, 12.706], [-1.134, 0.219, 12.786], [-4.406, 3.916, 12.732], [-3.322, -1.66, 12.821], [-1.699, 2.974, 12.783], [-3.851, 1.174, 12.846], [-7.533, 3.304, 13.916], [-7.039, 0.534, 13.878], [-6.491, -2.237, 13.955], [-4.941, 2.39, 13.954], [-2.787, 4.217, 13.948], [-5.46, 5.109, 13.957], [-3.298, 6.942, 14.002], [-2.228, 1.451, 14.024], [-4.402, -0.393, 14.012], [-2.781, -0.091, 16.265], [-4.911, -1.937, 16.258], [-3.85, 5.423, 16.256], [-0.639, 1.754, 16.247], [-5.976, 3.598, 16.255], [-3.314, 2.68, 16.251], [-1.707, 7.279, 16.236], [-5.454, 0.835, 16.246], [-1.186, 4.519, 16.227], [-3.313, 6.962, 18.54], [-5.44, 5.122, 18.544], [-2.781, 4.202, 18.539], [-7.565, 3.281, 18.538], [-4.909, 2.361, 18.538], [-2.25, 1.442, 18.536], [-7.034, 0.521, 18.537], [-4.378, -0.399, 18.541], [-6.504, -2.239, 18.535], [-3.314, -1.628, 19.758], [-5.441, -3.469, 19.757], [-4.376, 3.894, 19.757], [-1.189, 0.213, 19.758], [-6.503, 2.053, 19.757], [-3.845, 1.132, 19.758], [-2.252, 5.734, 19.758], [-5.972, -0.708, 19.757], [-1.719, 2.974, 19.759], [-2.783, -0.095, 20.977], [-4.91, -1.936, 20.977], [-3.845, 5.427, 20.978], [-0.657, 1.746, 20.976], [-5.971, 3.586, 20.978], [-3.315, 2.666, 20.976], [-1.72, 7.268, 20.977], [-5.44, 0.826, 20.977], [-1.188, 4.508, 20.977], [-3.315, 6.954, 23.267], [-5.442, 5.113, 23.267], [-2.785, 4.192, 23.266], [-7.568, 3.273, 23.267], [-4.911, 2.352, 23.267], [-2.253, 1.432, 23.266], [-7.035, 0.511, 23.266], [-4.38, -0.409, 23.267], [-6.505, -2.25, 23.267], [-2.785, -0.103, 25.555], [-4.911, -1.945, 25.558], [-3.848, 5.417, 25.557], [-0.66, 1.737, 25.556], [-5.973, 3.578, 25.556], [-3.316, 2.657, 25.554], [-1.722, 7.26, 25.557], [-5.442, 0.817, 25.557], [-1.191, 4.498, 25.554], [-3.318, -1.639, 26.774], [-5.442, -3.48, 26.774], [-4.381, 3.883, 26.774], [-1.192, 0.201, 26.775], [-6.504, 2.042, 26.775], [-3.848, 1.121, 26.775], [-2.254, 5.723, 26.774], [-5.973, -0.72, 26.774], [-1.722, 2.963, 26.774], [-3.318, 6.949, 27.992], [-5.443, 5.109, 27.997], [-2.786, 4.186, 27.993], [-7.567, 3.269, 27.992], [-4.91, 2.348, 27.994], [-2.254, 1.429, 27.994], [-7.037, 0.505, 27.992], [-4.38, -0.413, 27.997], [-6.506, -2.254, 27.996], [-2.783, -0.104, 30.281], [-4.911, -1.947, 30.287], [-3.843, 5.415, 30.282], [-0.66, 1.73, 30.282], [-5.971, 3.57, 30.284], [-3.317, 2.653, 30.302], [-1.723, 7.257, 30.266], [-5.446, 0.815, 30.282], [-1.197, 4.492, 30.28]]}}], "notes_on_the_results": {"notes": ["at electron barriers under 0.29 eV the Fermi level is inside r²SCAN's own conduction band, whose electrons may hold the barrier up", "a negative interface energy may mean that the two crystals gain by reacting, or may come from where a free chemical potential was put in its range. The barrier is that of the arrangements found, and another search could give a different one", "the search could add or remove atoms at the chemical potentials given, as if from a reservoir, and the interface energy includes what that gained; had the two crystals been their only source, with pure elements left over, the same cells would give 2.18 J/m², or less if those elements reacted in turn"]}, "run_times": ["structure search with the learned potential PET-MAD (254 atoms): 1,810 s on 16 vCPUs (AMD EPYC).", "r²SCAN relaxation in our DFT code (254 atoms): 817 s on 16 vCPUs (AMD EPYC).", "r²SCAN single point in our DFT code (254 atoms): 2,149 s on 60 vCPUs (Intel Xeon)."]}